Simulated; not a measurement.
{"formula": "BS", "space_group": "R-3m", "property": "point defect", "of": {"defect": "P on S's site"}, "method": {"name": "r²SCAN+rVV10 supercell at one k-point, searched from several starting structures in PBEsol, corrected for its size, and set against HSE06's band edges", "program": "VASP 6.6.1, with our DFT code for the band edges and the permittivity, and pydefect 0.10.1 for the correction", "known_error": "Twenty-four acceptors' levels were 0.26 eV from measured ones on average, and mostly too deep; formation energies were 0.5 eV off for Schottky and Frenkel pairs, nearly all in halides, and a like calculation of neutral oxygen vacancies was 0.8 eV off."}, "notes": ["Charges from +1 to −1 were calculated, in a supercell of 64 atoms whose images lie 9.8 Å apart. There, at one mean-value k-point, away from Γ, VASP relaxed eight defect structures with PBEsol, and then, with r²SCAN+rVV10, the best at each charge that the defect held. A relaxation stops, often at its first step in the second functional, once it is predicted to gain under 4 meV more in the first or 8 meV in the second, and that gain is counted. One that runs out of steps may have up to 50 meV left. The size correction (after Kumagai and Oba) uses a static permittivity of 4.0 to 7.6 by axis.", "The remaining notes are on the crystal's structure and ground state.", "The gap in r²SCAN+rVV10 is typically 20 to 30% too narrow, by our tests."], "caution": "Some of these results are doubtful; see the notes after them.", "structure": {"cell": {"a": 3.05, "c": 20.446}, "sites": [["B", "6c", 0, 0, 0.0415], ["S", "6c", 0, 0, 0.251]], "relaxed_in": "r²SCAN+rVV10", "starting_structure": "a calculated one from the Open Quantum Materials Database"}, "values": {"host_band_gap_eV": 2.96, "stable_charges": [0, -1], "transition_levels": [{"charges": "0/-1", "above_valence_band_eV": 0.91, "below_conduction_band_eV": 2.04}], "formation_energy_with_fermi_level_at_valence_band_top_eV": {"+1": 2.18, "0": 1.38, "-1": 2.29}, "formation_energy_with_fermi_level_in_mid_gap_eV": 0.82, "growth_for_these_energies": {"favours_the_defect": "most", "chemical_potentials_from_elements_at_0_K_eV": {"P": -0.73, "S": -0.72}, "in_equilibrium_with": ["solid BP from the Materials Project"]}, "unpaired_electrons": {"0": 1, "-1": 0}, "capture_of_a_carrier": {"charge_before": 0, "captures": "electron", "zero_phonon_line_eV": 2.04, "relaxation_energy_eV": 0.21, "mean_phonon_energy_meV": 77, "huang_rhys_factor": 2.7, "classical_barrier_to_nonradiative_capture_eV": 4.03, "emission_peak_if_radiative_eV": 1.84, "emission_width_at_300_K_eV": 0.31}}, "ground_state": {"method": "r²SCAN+rVV10", "program": "our DFT code", "energy_above_hull_meV_per_atom": 0, "magnetic_order": "none"}, "notes_on_the_results": {"notes": ["Aligned by the mean electrostatic potential, HSE06's valence-band top lies 0.46 eV below r²SCAN+rVV10's, and its conduction-band bottom 0.24 eV above r²SCAN+rVV10's, whose gap is 2.26 eV with the supercell's settings. Unless it is said below, a deep level stays put while those edges move, so its depth changes by that edge's shift.", "At a charge of −1, it has 3 B at 1.96 Å, where S had 3 B at 1.95 Å. At a charge of 0, with one unpaired electron and 31% of the atoms' spin on one P, it has 3 B at 1.94 Å, where S had 3 B at 1.95 Å.", "At a charge of 0 the defect can capture an electron from the conduction-band bottom, which frees 2.04 eV. The atoms then move, by 0.9 amu^½ Å in mass-weighted distance, and give 0.21 eV to phonons, so the emission peaks at 1.84 eV. Of that relaxation, 0.04 eV is the correction for the cell's size, mostly for the ions' polarisation beyond it. The motion and its forces are only those within the cell. By the forces that set off that motion, the phonons' mean energy is 77 meV, and so the Huang–Rhys factor is 2.7. That makes the band 0.30 eV wide at half its height in the cold, and 0.31 eV at 300 K. The two states' parabolas cross 4.0 eV up, which is the classical barrier to capture without light. Any error in HSE06's gap passes into these energies. Stiff modes rule the phonons' mean energy, so the Huang–Rhys factor is a lower bound. In our tests in GaN, this method's emission peaks were 0.15 to 0.9 eV too low.", "With the Fermi level less than 0.66 eV below the conduction-band bottom its energy is below zero, so it would form until it had pushed the Fermi level back.", "At a charge of +1, where it isn't stable, the last carriers may be the band's own, which only so small a cell holds near the defect. Only the nearest neighbours are listed, so longer bonds may be left out. HSE06 often makes so wide a gap too narrow, by a few tenths of an eV or, in the widest, by over 2 eV, so levels may lie further from one edge or both than is given, and one just inside the true gap may be missed. The edges' error also passes into the formation energies of charged states, and of those with a shallow or localised carrier."]}, "run_times": {"this_property": ["Our DFT code, r²SCAN single point, 2 runs (4 atoms): 2 s (200 k-points) and 3 s (722 k-points) on 4 vCPUs (Intel Xeon 6975P-C).", "Our DFT code, r²SCAN single point with band energies, 3 runs (4 atoms): from 5 s (200 k-points, bands at 34 k-points) to 12 s (200 k-points, bands at 105 k-points) on 4 vCPUs, summing to 22 s.", "Our DFT code, HSE06 single point with band energies (4 atoms, 200 k-points, bands at 3 k-points): 14 s on 16 vCPUs (AMD EPYC).", "Our DFT code, r²SCAN DFPT Γ-point phonons, permittivity and Born charges with their ground state (4 atoms, 200 k-points, further k-points of its own for the field's response): 16 s on 4 vCPUs (AMD EPYC).", "pydefect, finite-size charge corrections, 9 runs: 2 to 3 s each on 4 vCPUs (AMD EPYC), summing to 22 s.", "Its runs, timed or not, include those on the perfect crystal, and any on an element, but not those behind its hull of competing phases."]}}